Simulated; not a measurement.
{"formula": "C12H6N4O2S2", "space_group": "P2_1/c", "property": "effective masses", "method": {"name": "r²SCAN+rVV10 without spin–orbit coupling or phonons, as the bare bands' conductivity masses, averaged over each edge's carriers at 300 K", "program": "The DFT code and BoltzTraP2 26.3.1", "known_error": "We have no test on crystals of molecules or on bands as narrow as its electrons', whose masses depend strongly on the functional, and whose real carriers often hop as small polarons."}, "notes": ["A carrier's mass is the harmonic mean over directions.", "The distance to the next band is the least at one k-point, among the states within 0.1 eV of the edge.", "Values are capped at 50 mₑ. A heavier mass is only rough, and the interpolation's noise can make it far too light.", "Coordinates of k are in the reciprocal axes of the conventional cell.", "The remaining notes are on the crystal's structure and ground state.", "In a crystal of molecules, the gap in r²SCAN+rVV10 was typically 35 to 45% narrower than by G₀W₀ in our tests."], "values": {"electron_mass_mₑ": 5.5, "electron_masses_by_direction_mₑ": {"along a": 2.4, "along b": 7.7, "normal to the ab plane": "over 50"}, "electron_density_of_states_mass_mₑ": 7.6, "effective_density_of_conduction_states_at_300_K_per_cm3": 5.3e+20, "conduction_bottom_at": "zone-boundary point k = (0, 0.5, 0.5)", "distance_to_the_next_conduction_band_eV": 0.0, "hole_mass_mₑ": 2.0, "hole_masses_by_direction_mₑ": {"along b": 1.3, "along a": 1.5, "normal to the ab plane": 31}, "hole_density_of_states_mass_mₑ": 4.1, "effective_density_of_valence_states_at_300_K_per_cm3": 2.1e+20, "valence_top_at": "near k = (0, 0.47, 0)", "distance_to_the_next_valence_band_eV": 0.0}, "structure": {"cell": {"a": 3.764, "b": 15.518, "c": 9.959, "beta": 96.91}, "sites": [["C", "4e", 0.0894, 0.0351, 0.036], ["C", "4e", 0.0932, 0.1967, 0.4562], ["C", "4e", 0.1505, 0.1079, 0.4757], ["C", "4e", 0.2406, 0.1643, 0.0805], ["C", "4e", 0.245, 0.2447, 0.5651], ["C", "4e", 0.3417, 0.0892, 0.5984], ["H", "4e", 0.0523, 0.7248, 0.1333], ["H", "4e", 0.057, 0.0598, 0.4014], ["H", "4e", 0.4264, 0.0277, 0.6414], ["O", "4e", 0.0298, 0.1161, 0.9879], ["N", "4e", 0.3143, 0.0324, 0.1456], ["N", "4e", 0.4155, 0.1164, 0.1745], ["S", "4e", 0.453, 0.1795, 0.6913]], "relaxed_in": "r²SCAN+rVV10", "starting_structure": "a measured one from the Crystallography Open Database"}, "ground_state": {"method": "r²SCAN+rVV10", "program": "dft", "energy_above_hull_meV_per_atom": 347, "magnetic_order": "none"}, "notes_on_the_results": {"notes": ["The conduction band comes within 0.02 eV of its bottom at a point near k = (0, 0.47, 0) too.", "Electrons, whose edge lies at the zone-boundary point k = (0, 0.5, 0.5): 2.40 mₑ along a, 7.65 along b and 670 normal to the ab plane, with a harmonic mean of 5.47. Their band comes within 0.02 eV of that edge at a point near k = (0, 0.47, 0), where the gap counts as direct. Their density-of-states mass, with all bands and valleys, is 7.63 mₑ. Two bands meet at the edge, to within 5 meV."]}, "run_times": {"this_property": ["r²SCAN+rVV10 single point with band energies, 7 runs (52 atoms, 20 k-points): from 8 s (bands at 2 k-points) to 45 s (bands at 320 k-points) on 16 vCPUs, summing to 3.4 min.", "BoltzTraP2, band interpolation and Boltzmann transport (52 atoms, 6 bands, 534 irreducible k-points): 12 s on 4 vCPUs (AMD EPYC).", "Together these used 54 vCPU-minutes."]}}